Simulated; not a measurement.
{"material": "amorphous Ti₉₀Ge₁₀ oxide", "family": "optical oxide films and glasses", "design": {"base": "Ti", "second": "Ge", "second_percent": 10, "third": null, "third_percent": 0, "fourth": null, "fourth_percent": 0}, "nominal_atomic_percent": {"Ge": 3.33, "O": 66.67, "Ti": 30.0}, "method": "One cell of this glass, which learned potentials quenched from the melt and DFT then relaxed. One cell's values scatter about the glass's. Springs kept the hot anions from pairing. So fast a quench leaves more disorder than a real glass has, and the composition may really crystallise or unmix. VASP then calculated the cells in r²SCAN+rVV10 at one k-point, without spin. A learned potential proposes how the ions follow a strain or a field, and directions in which it slides are pinned. That can leave one cell's modulus a fifth too high. The moduli are Voigt's averages, an upper bound. Neighbours are counted within 1.32 times the cation's usual distance to its three nearest anions, and their means are over the cations. The mean bond length averages each kind of bond's median. The formation energy is from the elements' crystals and molecules, with no correction. The electrons' responses are plain r²SCAN's. The spectrum is of independent electrons on a finer mesh, with the empty bands raised by HSE06's shift. Tauc's line is fitted where α is 30,000 to 200,000 per cm, and no gap is given where it ends well below the cells' lowest transitions. The index is at 633 nm, from ε∞ in a finite field, with that spectrum's dispersion.", "check_against_measurements": {"summary": "Against measurements on dense films and bulk glasses of oxides and oxynitrides, this method's mean error, and its root-mean-square error in a change, were: density 1% low and 5% (45 cases); Young's modulus 18% low and 21% (29 cases); index 1% high and 3% (34 cases); dielectric constant κ 3% low and 37% (76 cases); Tauc gap 13% low and 23% (31 cases, and 1 with no value). Over amorphous materials of all sorts, they were 1% high and 2% for 50 bond lengths, and 1% high and 13% for 53 coordination numbers. No formation energy or thermal conductivity was compared.", "properties": {"density": {"bar": "met", "least_change_taken_as_resolved": "12%"}, "Young's modulus": {"bar": "missed, with an error in a change of 21% (23% among films), against a bar of 11% and 64% for predicting no change", "least_change_taken_as_resolved": "26%"}, "refractive index": {"bar": "missed, with an error in a change of 4.1% among films, against a bar of 3.5% and 19% for predicting no change", "least_change_taken_as_resolved": "7%"}, "dielectric constant κ": {"bar": "missed, with an error in a change of 37% (45% among films), against a bar of 15% and 90% for predicting no change", "least_change_taken_as_resolved": "57%"}, "Tauc gap": {"bar": "missed, with an error in a change of 23%, against a bar of 9% and 39% for predicting no change", "least_change_taken_as_resolved": "26%"}, "mean bond length": {"bar": "missed, with an error in a change of 2.7% among films, against a bar of 2% and 22% for predicting no change", "least_change_taken_as_resolved": "4%"}, "mean coordination number": {"bar": "missed, with an error in a change of 13% (15% among films), against a bar of 10% and 69% for predicting no change", "least_change_taken_as_resolved": "17%"}}}, "atoms_in_the_cell": {"Ge": 3, "O": 66, "Ti": 30}, "density_g_per_cm3": 3.899, "youngs_modulus_gpa": 110.424, "mean_coordination": 5.394, "mean_bond_length_angstrom": 1.917, "formation_energy_ev_per_atom": -3.151, "static_dielectric_constant": 24.905, "refractive_index": 2.334, "tauc_gap_ev": 4.123, "bulk_modulus_gpa": 93.52, "shear_modulus_gpa": 42.366, "electronic_dielectric_constant": 5.135, "hse06_gap_between_levels_at_gamma_ev": 4.089, "failures": [], "structure_from_the_learned_potential": {"cubic_cell_side_angstrom": 10.465, "positions_angstrom": {"Ge": [[2.253, 2.017, 3.566], [3.53, 10.154, 0.87], [9.779, 1.451, 1.147]], "O": [[7.743, 9.126, 0.115], [3.996, 4.069, 0.591], [7.567, 3.634, 1.82], [4.728, 9.905, 2.105], [1.234, 8.113, 3.944], [7.247, 2.463, 7.288], [0.289, 2.171, 6.687], [9.49, 5.418, 1.47], [9.681, 6.293, 4.775], [8.064, 7.954, 5.646], [3.049, 6.566, 5.75], [1.869, 3.315, 4.67], [6.443, 0.525, 9.222], [1.337, 4.409, 0.347], [7.676, 5.103, 3.791], [1.09, 0.751, 3.952], [1.316, 5.44, 3.057], [9.443, 8.986, 3.471], [5.464, 1.94, 1.63], [2.095, 9.839, 1.718], [9.264, 3.361, 8.928], [1.862, 2.965, 8.568], [3.527, 1.174, 10.398], [3.944, 1.596, 3.959], [4.816, 7.506, 7.82], [5.969, 5.359, 1.485], [8.222, 1.644, 0.408], [4.435, 2.206, 8.389], [0.588, 1.835, 0.015], [5.849, 7.093, 5.652], [3.933, 7.09, 2.909], [2.686, 6.59, 0.583], [0.609, 7.628, 6.509], [9.626, 8.72, 8.696], [5.617, 5.162, 8.142], [1.092, 4.806, 6.455], [3.077, 5.839, 8.308], [4.364, 4.444, 3.297], [0.362, 7.683, 1.312], [3.949, 9.245, 9.867], [9.626, 3.717, 4.623], [3.842, 4.015, 6.435], [10.278, 9.888, 6.068], [7.367, 10.163, 6.908], [6.407, 3.291, 9.597], [2.233, 2.414, 1.918], [0.151, 5.936, 8.775], [5.274, 2.019, 6.067], [2.697, 1.386, 6.307], [5.996, 4.689, 5.72], [5.872, 10.386, 4.862], [7.074, 8.107, 8.2], [8.583, 1.379, 4.848], [7.316, 0.069, 2.586], [1.887, 8.028, 8.592], [9.1, 0.784, 8.593], [7.569, 7.469, 2.287], [8.278, 5.467, 7.011], [7.781, 5.919, 9.799], [5.04, 6.892, 10.41], [6.529, 2.473, 4.022], [9.744, 2.342, 2.604], [9.858, 10.18, 1.378], [1.281, 0.23, 8.373], [3.456, 9.318, 4.964], [4.739, 10.02, 7.254]], "Ti": [[0.331, 1.726, 8.591], [5.578, 3.307, 7.569], [4.579, 5.954, 6.652], [8.26, 3.11, 3.466], [4.067, 0.416, 5.666], [5.86, 3.488, 0.889], [10.329, 1.059, 5.314], [6.138, 8.675, 6.68], [9.828, 8.115, 5.058], [0.779, 5.838, 1.38], [2.177, 3.108, 6.744], [7.777, 5.694, 2.01], [2.967, 7.718, 4.325], [4.187, 5.808, 1.642], [4.986, 3.522, 4.625], [6.228, 6.63, 9.104], [0.59, 9.115, 7.768], [1.451, 6.298, 7.543], [0.626, 9.036, 2.373], [9.018, 5.157, 8.658], [0.506, 4.822, 4.63], [7.009, 1.161, 5.834], [8.044, 9.621, 8.902], [8.19, 9.153, 1.906], [4.687, 0.48, 8.922], [5.674, 0.709, 2.961], [7.669, 6.095, 5.427], [3.36, 7.334, 9.496], [2.392, 3.018, 0.215], [7.831, 2.123, 9.195]]}}, "structure_relaxed_by_dft": {"cubic_cell_side_angstrom": 10.489, "positions_angstrom": {"Ge": [[2.257, 2.024, 3.567], [3.548, 10.173, 0.875], [9.816, 1.457, 1.149]], "O": [[7.787, 9.187, 0.122], [4.009, 4.072, 0.58], [7.569, 3.646, 1.844], [4.771, 9.917, 2.096], [1.246, 8.132, 3.983], [7.261, 2.476, 7.312], [0.281, 2.187, 6.7], [9.498, 5.425, 1.445], [9.701, 6.311, 4.801], [8.074, 7.97, 5.678], [3.076, 6.573, 5.72], [1.863, 3.326, 4.682], [6.459, 0.535, 9.248], [1.354, 4.41, 0.339], [7.69, 5.134, 3.794], [1.089, 0.755, 3.965], [1.282, 5.447, 3.039], [9.468, 8.996, 3.492], [5.48, 1.954, 1.665], [2.13, 9.86, 1.767], [9.276, 3.379, 8.945], [1.864, 2.965, 8.574], [3.537, 1.169, 10.42], [3.952, 1.588, 3.968], [4.82, 7.528, 7.835], [5.973, 5.371, 1.499], [8.255, 1.665, 0.408], [4.436, 2.2, 8.409], [0.597, 1.835, 0.003], [5.862, 7.112, 5.672], [3.921, 7.084, 2.891], [2.696, 6.6, 0.554], [0.603, 7.627, 6.549], [9.633, 8.726, 8.708], [5.61, 5.165, 8.162], [1.093, 4.829, 6.466], [3.077, 5.857, 8.301], [4.377, 4.427, 3.287], [0.377, 7.702, 1.338], [3.969, 9.264, 9.886], [9.632, 3.751, 4.641], [3.85, 4.025, 6.459], [10.302, 9.89, 6.091], [7.391, 10.196, 6.928], [6.416, 3.291, 9.629], [2.256, 2.422, 1.915], [0.138, 5.928, 8.836], [5.286, 2.033, 6.08], [2.708, 1.401, 6.317], [5.998, 4.71, 5.729], [5.891, 10.445, 4.865], [7.083, 8.139, 8.238], [8.623, 1.386, 4.882], [7.363, 0.093, 2.598], [1.871, 8.033, 8.635], [9.122, 0.799, 8.617], [7.618, 7.491, 2.267], [8.269, 5.506, 7.051], [7.771, 5.908, 9.836], [5.044, 6.875, 10.409], [6.565, 2.478, 4.057], [9.778, 2.364, 2.607], [9.9, 10.211, 1.414], [1.283, 0.225, 8.373], [3.497, 9.336, 4.969], [4.774, 10.054, 7.261]], "Ti": [[0.336, 1.724, 8.598], [5.578, 3.309, 7.595], [4.57, 5.967, 6.667], [8.295, 3.119, 3.476], [4.076, 0.424, 5.672], [5.868, 3.494, 0.903], [10.364, 1.045, 5.342], [6.169, 8.695, 6.7], [9.838, 8.137, 5.086], [0.762, 5.845, 1.355], [2.18, 3.126, 6.75], [7.785, 5.714, 2.004], [2.991, 7.741, 4.318], [4.181, 5.81, 1.614], [5.014, 3.532, 4.63], [6.243, 6.635, 9.11], [0.582, 9.121, 7.798], [1.417, 6.299, 7.592], [0.646, 9.051, 2.404], [9.017, 5.169, 8.686], [0.496, 4.855, 4.637], [7.034, 1.184, 5.856], [8.065, 9.66, 8.913], [8.225, 9.193, 1.908], [4.706, 0.474, 8.938], [5.702, 0.693, 2.975], [7.661, 6.105, 5.44], [3.376, 7.354, 9.491], [2.406, 3.016, 0.203], [7.848, 2.147, 9.224]]}}, "run_times": ["melt and quench on the learned potential PET-MAD-S 1.6 (with VASP's single points, to correct its pressure), 6 runs (99 to 102 atoms): 7,593 to 8,027 s each on 4 vCPUs (AMD EPYC).", "r²SCAN+rVV10 relaxation in VASP, 6 runs (99 to 102 atoms): 812 to 11,919 s each on 16 vCPUs (AMD EPYC, Intel Xeon).", "r²SCAN response to a field in VASP, 4 runs (99 to 102 atoms): 1,105 to 1,936 s each on 16 vCPUs (AMD EPYC, Intel Xeon).", "r²SCAN+rVV10 force constants in VASP, 4 runs (99 to 102 atoms): 1,087 to 3,791 s each on 16 vCPUs (AMD EPYC, Intel Xeon).", "r²SCAN+rVV10 elastic constants in VASP, 6 runs (99 to 102 atoms): 2,260 to 7,213 s each on 16 vCPUs (AMD EPYC).", "HSE06 levels in VASP, 4 runs (99 to 102 atoms): 214 to 379 s each on 16 vCPUs (AMD EPYC).", "r²SCAN optical spectrum in VASP, 4 runs (99 to 102 atoms): 500 to 949 s each on 16 vCPUs (AMD EPYC)."]}